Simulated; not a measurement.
{"formula": "BaAu3Ge", "space_group": "P4/nmm", "property": "surface energy and work function", "of": {"face": "(1 0 0)", "termination": "half a plane of Au, with BaAuGe at 1.63 Å beneath it as cut"}, "method": {"name": "r²SCAN on a slab", "program": "dft", "known_error": "In our r²SCAN tests, work functions were 0.2 eV too low on average and up to 0.7 (37 faces of 16 crystals), and five elements' mean surface energies within 21% of measurement; compounds' are untested."}, "notes": ["The surface stress is rough: in our test on one face of a metal, it went from 0.8 to 1.9 N/m with the mesh and the thickness.", "The cut leaves half of one plane on each side, and a face that ends in a whole plane can have very different values.", "The cut breaks 16.7 Ba–Au (3.41 to 3.59 Å), 11.1 Au–Au (2.92 to 3.27 Å), 5.6 Au–Ge (2.59 Å) and 5.6 Ba–Ge (3.63 Å) bonds per nm², for the two new faces together.", "The slab is bare and stoichiometric. A learned potential (PET-OMat) chose its cut and starting positions, from which r²SCAN relaxed it. A reconstruction may have been missed, and no other thickness was tried.", "The values leave out spin–orbit coupling."], "structure": {"origin_choice": 2, "cell": {"a": 6.538, "c": 5.498}, "sites": [["Ba", "2a", 0.75, 0.25, 0], ["Au", "2c", 0.25, 0.25, 0.1764], ["Au", "4e", 0, 0, 0.5], ["Ge", "2c", 0.25, 0.25, 0.7145]], "relaxed_in": "r²SCAN", "starting_structure": "a calculated one from the Materials Cloud three-dimensional crystals database, as copied in the data set Massive Atomic Diversity", "slab": {"atoms": 40, "thickness_A": 13.1, "surface_cell": {"a": 6.54, "b": 10.99, "gamma": 90.0}}}, "values": {"surface_energy_J_per_m2": 0.6, "work_function_eV": 3.85, "tensile_surface_stress_averaged_over_directions_N_per_m": 0.6, "outer_atoms_move_out_from_slab_middle_A": {"Au": -0.41}}, "ground_state": {"method": "r²SCAN", "program": "dft", "energy_above_hull_meV_per_atom": 0, "magnetic_order": "none"}, "notes_on_the_results": {"notes": ["Another cut of this face gives 0.64 J/m², as the mean of its two sides.", "Another cut of this face gives 0.63 J/m²."]}, "run_times": {"this_property": ["The learned potential PET-OMat, first guess at the structure, which DFT may not use (10 atoms): 8 s on 4 vCPUs (AMD EPYC).", "The learned potential PET-OMat, screening and relaxations of candidate slabs, 3 runs (at most 112 atoms): from 66 s (1 face) to 4.8 min (12 faces) on 16 vCPUs (AMD EPYC), summing to 7.1 min.", "r²SCAN relaxation in a fixed cell, 6 runs (cell with vacuum): from 45 s (30 atoms, 36 k-points, 5 steps) to 1.9 min (40 atoms, 24 k-points, 5 steps) on 16 vCPUs (Intel Xeon), summing to 6.9 min.", "r²SCAN single point, 10 runs: from 12 s (10 atoms, 972 k-points) to 2.1 min (40 atoms, 45 k-points, cell with vacuum) on 16 vCPUs (Intel Xeon), summing to 11 min.", "Together these used 6.6 vCPU-hours.", "These runs were for 6 cuts of its faces together."]}}